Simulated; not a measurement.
{"formula": "Ba2PdO2F2", "space_group": "I4/mmm", "property": "phonon-limited electrical resistivity", "method": {"name": "An attempt at harmonic phonons and their coupling to the electrons by linear response in r²SCAN, without spin–orbit coupling, and then at the Boltzmann equation, whose result our own script scales to the converged plasma energy", "program": "dft", "known_error": "In our tests it gave 0.35 to 1.6 times the measured resistivities of 37 compounds, and typically 0.85 times."}, "notes": ["The DFT code relaxed the crystal again in r²SCAN, where its volume is the same. Linear response gave its harmonic phonons and their coupling to the electrons, on a mesh that stands for a supercell 11 Å wide. The electrons' smearing of 0.4 eV, with which the phonons were calculated, can hide a weak charge-density wave. For the sums over the Fermi surface, the phonons and their coupling were interpolated onto a much denser mesh.", "Spin fluctuations are left out, and if they are strong here they would add to the resistivity.", "The remaining notes are on the crystal's structure and ground state.", "Without a U, r²SCAN can turn an insulating oxide or halide with moments into a metal.", "r²SCAN can give a metal moments that are too large, or that the real one lacks, and can choose the wrong order."], "caution": "Some of these results are doubtful; see the notes after them.", "values": {"resistivity_300K_microohm_cm": null}, "structure": {"cell": {"a": 4.158, "c": 14.028}, "sites": [["Ba", "4e", 0, 0, 0.3653], ["Pd", "2a", 0, 0, 0], ["O", "4c", 0, 0.5, 0], ["F", "4d", 0, 0.5, 0.25]], "relaxed_in": "r²SCAN", "starting_structure": "a measured one from the Crystallography Open Database"}, "ground_state": {"method": "r²SCAN", "program": "dft", "energy_above_hull_meV_per_atom": 66, "magnetic_order": "ferromagnetic", "kind_of_order_is_decided_in_this_method": false}, "notes_on_the_results": {"notes": ["No value is given. The ground state has moments, which a run in PBEsol didn't keep, and this calculation is of the crystal without them.", "Its Fermi surface has features that are too fine for the mesh. There were 3 runs, in which the phonons' mesh, the k-points and the Fermi surface's mesh stood for supercells of the following widths. At 11, 34 and 90 Å, the Fermi surface wasn't well resolved, and λ was 0.92. At 11, 34 and 135 Å, the Fermi surface wasn't well resolved, and λ was 0.93. At 11, 34 and 180 Å, the same happened. No larger mesh was tried, by our limits on a calculation's memory and time. Along one direction its plasma energy is only 0.015 eV, so it hardly conducts that way, and the Boltzmann equation is unsure there. The run's numbers follow all the same. They may be far off.", "By the Boltzmann equation, phonons give a perfect crystal 541 μΩ cm at 300 K, as the inverse of its mean conductivity. It is 361 in the plane of a and b, and 1136759 along c.", "Carriers, in r²SCAN: a plasma energy of 1.99 eV, 0.27 states per eV per atom at the Fermi level, and a root mean square speed of 0.31 × 10⁶ m/s. The plasma energy is a root mean square over directions. It is 2.44 in the plane of a and b, and 0.0152 along c. The density of states is averaged over much less than 0.1 eV, and a mean over that range differs from it.", "Scattering: λ = 0.93, and λ_tr = 2.61 with each collision counted by how much it turns the current. Half of λ_tr comes from phonons under 10.5 meV. The lifetime, by Drude's formula, is 2.27 fs.", "In μΩ cm, the resistivity is 1207 λ_tr over the square of the plasma energy in eV, times 0.97 for how fully 300 K excites the phonons, and times 0.71 for the rest: the current favours the states that scatter least, and the bands change within kT of the Fermi level. With only the temperature and the phonons' excitation changed, as in Ziman's formula, it rises by 0.354% per K at 300 K, and falls to 105 μΩ cm at 77 K, where that formula errs high. Half of the resistivity at 77 K comes from phonons under 8.9 meV.", "The mean free path, weighted by the current, is 1.26 nm. That is so short that a real crystal's resistivity would begin to saturate, below this value. A square wire 8 nm wide along a, the best of three directions at right angles, would have 400 μΩ cm, if its walls scatter every electron diffusely. Wires in other directions may differ: in our two tests on cubic metals, they gave up to 7% more in NiAl, and about twice as much in ReO₃.", "By Drude's formula, the resistivity is scaled from the plasma energy on the Fermi surface's mesh to the converged one. The mean free path isn't scaled, and its change with the mesh isn't given. With an eighth of the points on the mesh for the Fermi surface, the resistivity comes out 2% lower, and the wire's differs by 2%. The density of states on the mesh for the Fermi surface is 20% below the converged one, so λ is probably about as much too low. The figure that is given for the states at the Fermi level is the converged one, and not the mesh's. These numbers are from the run at 11, 34 and 180 Å. The phonons were calculated directly at none of the wavevectors that would double the primitive cell, so an instability there could be missed. Correcting the interpolated phonons on a finer mesh of k-points moves λ by an estimated 28%, so it is rougher than usual."]}, "run_times": {"this_property": ["r²SCAN single point, 2 runs (7 atoms): 6 s (72 k-points) and 15 s (800 k-points) on 4 vCPUs (AMD EPYC).", "r²SCAN relaxation (7 atoms, 400 k-points, 2 steps): 11 s on 4 vCPUs (AMD EPYC).", "r²SCAN DFPT electron–phonon coupling with its ground state, Boltzmann resistivity and Eliashberg equations (7 atoms, 243 k-points, 9-point q-mesh, 4,608-point fine k- and q-mesh): 18 min on 16 vCPUs (AMD EPYC).", "r²SCAN DFPT electron–phonon coupling with its ground state, Boltzmann resistivity and Eliashberg equations, 2 runs (7 atoms, 243 k-points, 9-point q-mesh): 10 min (15,552-point fine k- and q-mesh) and 13 min (36,864-point fine k- and q-mesh) on 60 vCPUs (Intel Xeon).", "Together these used 28 vCPU-hours."]}}